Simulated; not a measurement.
{"formula": "YRh3Si2", "space_group": "P6/mmm", "property": "shifts of the vibrations at Γ with pressure", "method": {"name": "harmonic modes at Γ, from force constants by perturbation theory in r²SCAN, in cells with 2% less and more volume, with the shape and atoms relaxed", "program": "The DFT code, with our own scripts for the modes and their slopes", "known_error": "In our only test on a metal, Sb, the slope was nearly twice the measured one, while in 14 insulators without moments, half of 62 measured slopes, all under 10 cm⁻¹ per GPa, were met within 0.4."}, "notes": ["A Grüneisen parameter is −d ln ν/d ln V, and a slope is that times the frequency over the bulk modulus, both at zero pressure and 0 K.", "In our tests, two codes' Grüneisen parameters differed by up to 0.15 for lines above 170 cm⁻¹, and mostly by up to 0.4 for those from 90 to 150, and none under 90 was compared. For a line near 90 cm⁻¹ that pressure softens fast, they were −5.9 and −4.4.", "In our tests on 20 non-magnetic metals in r²SCAN, 1.5 times the k-points along each axis changed the highest line's Grüneisen parameter by 3% or less in 18, and by 10 and 14% in the other two.", "The k-points can move a metal's low modes far: in our tests a denser mesh raised one by half in one metal, and made a large imaginary one real in another.", "The remaining notes are on the crystal's structure and ground state.", "A real form can lie above another if it is made at high pressure or temperature. DFT can also misrank two forms, as r²SCAN puts rutile above anatase, and hcp Co above bcc."], "caution": "Some of these results are doubtful; see the notes after them.", "values": {"highest_mode_slope_cm-1_per_GPa": 4.1, "highest_mode_gruneisen_parameter": 1.82, "least_gruneisen_parameter_of_modes_from_50_cm-1": 0.0, "modes": [{"frequency_cm-1": 64, "symmetry": "A2u", "allowed_in": "infrared", "gruneisen_parameter": 3.8, "slope_cm-1_per_GPa": 1.3, "kinetic_energy_and_motion": "Y 80%, Rh 16%"}, {"frequency_cm-1": 88, "symmetry": "B1u", "allowed_in": "neither Raman nor infrared", "gruneisen_parameter": 0.0, "slope_cm-1_per_GPa": 0.0, "kinetic_energy_and_motion": "Rh 100%"}, {"frequency_cm-1": 113, "symmetry": "E1u", "allowed_in": "infrared", "gruneisen_parameter": 3.7, "slope_cm-1_per_GPa": 2.2, "kinetic_energy_and_motion": "Y 69%, Rh 29%"}, {"frequency_cm-1": 126, "symmetry": "E2u", "allowed_in": "neither Raman nor infrared", "gruneisen_parameter": 3.1, "slope_cm-1_per_GPa": 2.1, "kinetic_energy_and_motion": "Rh 100%"}, {"frequency_cm-1": 213, "symmetry": "E1u", "allowed_in": "infrared", "gruneisen_parameter": 1.34, "slope_cm-1_per_GPa": 1.5, "kinetic_energy_and_motion": "Rh 66%, Si 26%"}, {"frequency_cm-1": 280, "symmetry": "E1u", "allowed_in": "infrared", "gruneisen_parameter": 2.29, "slope_cm-1_per_GPa": 3.4, "kinetic_energy_and_motion": "Si 59%, Rh 38%; stretches Rh–Si"}, {"frequency_cm-1": 295, "symmetry": "B2u", "allowed_in": "neither Raman nor infrared", "gruneisen_parameter": 2.22, "slope_cm-1_per_GPa": 3.5, "kinetic_energy_and_motion": "Rh 100%"}, {"frequency_cm-1": 337, "symmetry": "E2g", "allowed_in": "Raman", "gruneisen_parameter": 1.19, "slope_cm-1_per_GPa": 2.1, "kinetic_energy_and_motion": "Si 100%; stretches Rh–Si"}, {"frequency_cm-1": 400, "symmetry": "A2u", "allowed_in": "infrared", "gruneisen_parameter": 2.32, "slope_cm-1_per_GPa": 4.9, "kinetic_energy_and_motion": "Si 84%, Rh 16%; stretches Rh–Si"}, {"frequency_cm-1": 426, "symmetry": "B1g", "allowed_in": "neither Raman nor infrared", "gruneisen_parameter": 1.82, "slope_cm-1_per_GPa": 4.1, "kinetic_energy_and_motion": "Si 100%; stretches Rh–Si"}], "bulk_modulus_GPa": 189, "percent_change_of_axes_for_1_percent_of_volume": {"a": 0.38, "c": 0.23}}, "structure": {"cell": {"a": 5.495, "c": 3.638}, "sites": [["Y", "1a", 0, 0, 0], ["Rh", "3g", 0.5, 0, 0.5], ["Si", "2c", "1/3", "2/3", 0]], "relaxed_in": "r²SCAN", "starting_structure": "a calculated one from the Materials Project"}, "ground_state": {"method": "r²SCAN", "program": "dft", "energy_above_hull_meV_per_atom": 48, "magnetic_order": "none"}, "notes_on_the_results": {"notes": ["If it's really a metal, free electrons largely hide the infrared lines.", "Its harmonic spectrum, by frozen waves, has a mode of 129i cm⁻¹ at L, so the crystal may distort at 0 K, and all of this is for the undistorted structure.", "The remaining notes are on the crystal's structure and ground state.", "The crystal lies 48 meV per atom above another structure of this formula, one from the Materials Project in space group Imma."]}, "run_times": {"this_property": ["r²SCAN relaxation in a fixed cell, 5 runs (6 atoms, 1,134 k-points, 1 step): 5 to 7 s each on 16 vCPUs, summing to 30 s.", "r²SCAN DFPT Γ-point phonons with their ground state, 3 runs (6 atoms, 1,134 k-points): 4.0 to 4.8 min each on 16 vCPUs (AMD EPYC), summing to 13 min.", "Together these used 3.7 vCPU-hours."]}}